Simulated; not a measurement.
{"formula": "RbSbTe2", "space_group": "R-3m", "property": "relaxed structure and formation energy", "method": {"name": "r²SCAN+rVV10", "program": "dft"}, "notes": ["A learned potential took the relaxation's first steps, and DFT finished it. No distortion of lower symmetry was looked for, except any that an order of spins or orbitals brings, so the crystal may be unstable against one.", "The values with spin–orbit coupling rest on a further run, with no atom moved. All the others leave it out.", "The hull is built from a list of measured and predicted phases of these elements, in the same method. Most of those were relaxed by a learned potential and then loosely by DFT, which in a few left the potential's cell as it was.", "The formation energy is relative to bcc Rb, rhombohedral Sb and trigonal Te.", "Without spin–orbit coupling, a narrow gap in r²SCAN+rVV10 of a compound of Sb, Te, Hg or Tl can be too wide as well as too narrow.", "With spin–orbit coupling a gap in r²SCAN+rVV10 is usually too narrow, so it needn't be nearer the real one than the gap without."], "values": {"formation_energy_eV_per_atom": -0.606, "energy_above_hull_meV_per_atom": 0, "cohesive_energy_eV_per_atom": 2.76, "band_gap_eV": 0.95, "gap_is_direct": false, "least_direct_gap_eV": 1.37, "density_g_per_cm3": 5.21, "volume_Å3_per_atom": 36.84, "magnetic_order": "none", "formation_energy_with_spin_orbit_eV_per_atom": -0.597, "band_gap_with_spin_orbit_eV": 0.8, "least_direct_gap_with_spin_orbit_eV": 1.19, "dimensions_of_bonding": 3, "is_polar": false, "nearest_neighbours_Å": {"Sb–Te": 3.09, "Rb–Te": 3.63}, "neighbours": {"Rb": "6 Te at 3.63 Å [RbTe₆ octahedron, angles 76 to 104°]", "Sb": "6 Te at 3.09 Å [SbTe₆ octahedron]", "Te": "3 Sb at 3.09 Å and 3 Rb at 3.63 Å"}, "lowest_mixture_of_other_formulas": [{"formula": "RbSb3Te5", "space_group": "Pnma", "share_of_atoms": 0.562, "formation_energy_eV_per_atom": -0.342, "structure_is_by_analogy": true}, {"formula": "Rb3SbTe3", "space_group": "P2_13", "share_of_atoms": 0.438, "formation_energy_eV_per_atom": -0.938, "structure_is_by_analogy": true}], "energy_above_that_mixture_meV_per_atom": -4}, "structure": {"cell": {"a": 4.47, "c": 25.549}, "sites": [["Rb", "3a", 0, 0, 0], ["Sb", "3b", 0, 0, 0.5], ["Te", "6c", 0, 0, 0.2335]], "relaxed_in": "r²SCAN+rVV10", "before_relaxation": {"source": "a calculated one, made by putting other elements into a structure from the Materials Project or the Crystallography Open Database and relaxing it with the learned potential PET-OMat", "space_group": "R-3m", "cell": {"a": 4.543, "c": 25.82}, "sites": [["Rb", "3a", 0, 0, 0], ["Sb", "3b", 0, 0, 0.5], ["Te", "6c", 0, 0, 0.2327]]}}, "notes_on_the_results": {"notes": ["Through its 6 Te, Sb shares edges with 6 Sb. That count leaves out Rb.", "Another structure of this formula, one built by analogy with a form of RbSbS₂, in space group P-1, lies 2 meV per atom above the crystal, which counts as a tie, and its volume is about 5% larger.", "The relaxed crystal is itself among the listed phases, one built by analogy with a form of NaSbTe₂.", "No moments survive from a start with parallel spins.", "The band gap is indirect, from a point near k = (0.07, 0.14, 0.72) to the zone-boundary point k = (0, 0, 1.5). The least direct gap lies at a point near k = (0, 0.17, 0.45). Here k is in the reciprocal axes of the conventional cell."], "on_the_method": {"known_error": "On compounds with a large volume per atom in our tests, it missed measured formation enthalpies by 0.06 eV per atom and volumes by 1.7% on average. Its competing phases and elements may have used any of our builds. Put on one zero, their energies agreed within 0.13 meV per atom in nine of ten, but about one magnetic run in fifty ended in another state."}}, "run_times": {"relaxation_and_ground_state": ["The learned potential PET-MAD, first guess at the structure, which DFT may not use (4 atoms): 16 s on 4 vCPUs (AMD EPYC).", "r²SCAN+rVV10 single point, 2 runs (4 atoms): 4 s (100 k-points) and 9 s (64 k-points, spin-polarised) on 4 vCPUs.", "r²SCAN+rVV10 relaxation, 2 runs (4 atoms): 8 s (64 k-points, 5 steps) and 18 s (338 k-points, 4 steps) on 4 vCPUs (Intel Xeon Platinum 8488C).", "r²SCAN+rVV10 single point with band energies (4 atoms, 196 k-points, bands at 99 k-points): 5 s on 16 vCPUs (Intel Xeon).", "r²SCAN+rVV10 single point with band energies, 3 runs (4 atoms, 196 k-points): from 6 s (bands at 33 k-points) to 20 s (bands at 26 k-points) on 4 vCPUs, summing to 33 s.", "r²SCAN+rVV10+SOC single point with band energies, 2 runs (4 atoms, 100 k-points): 10 s (with a search for the band edges over many further k-points) and 11 s (bands at 12 k-points) on 4 vCPUs.", "Together these used 8.6 vCPU-minutes."]}}